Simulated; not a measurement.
{"formula": "Ba2Nd2Fe4O11", "space_group": "Cmmm", "property": "magnetic ground state among collinear orders", "method": {"name": "r²SCAN+U (U = 2.5 eV on Fe)", "program": "our DFT code", "known_error": "On oxides and halides with a U in our tests, it told rightly whether a magnet has a net moment or is an antiferromagnet in 158 of 184, missed measured ordered moments by 0.3 μB on average, and gave an order to 10 of 11 that really have none. Its competing phases and elements may have used any of our builds. Put on one zero, their energies agreed within 0.13 meV per atom in nine of ten, but about one magnetic run in fifty ended in another state."}, "notes": ["The moments are spins alone, and a site's is that within a sphere whose radius is about 0.4 of its atom's shortest bond.", "A label such as Fe2 counts that element's sites, in the structure's order.", "Nd is calculated as trivalent, with its 4f electrons held in the core, so their moment and levels are left out. Its PAW file is pslibrary's, regenerated with an added f projector that was set by agreement with VASP.", "In our tests on oxides, the gap in r²SCAN with a U missed measured ones by 0.5 eV on average, and was about as often too wide as too narrow."], "caution": "Some of these results are doubtful; see the notes after them.", "structure": {"cell": {"a": 7.989, "b": 15.591, "c": 3.905}, "sites": [["Ba", "4e", 0.25, 0.25, 0], ["Nd", "4g", 0.27, 0, 0], ["Fe", "4j", 0, 0.125, 0.5], ["Fe", "4j", 0, 0.3761, 0.5], ["O", "2c", 0.5, 0, 0.5], ["O", "4i", 0, 0.0922, 0], ["O", "4i", 0, 0.3818, 0], ["O", "4j", 0, 0.2473, 0.5], ["O", "8q", 0.2411, 0.1055, 0.5]], "relaxed_in": "r²SCAN+U (U = 2.5 eV on Fe)", "starting_structure": "a measured one from the Crystallography Open Database"}, "values": {"magnetic_order_without_4f_moments": "antiferromagnetic", "kind_of_order_is_decided_in_this_method": true, "net_moment_without_4f_moments_μB_per_formula_unit": 0.0, "site_moments_without_4f_moments_μB": {"Fe2": [3.83, -3.83], "Fe1": [3.76, -3.76], "O4": [0.08, -0.08], "O5": [0.04, -0.04]}, "list_of_orders": [{"order": "the ground state's order (spins opposed in all of the Fe2–Fe2 pairs at 3.87 Å, all of the other Fe1–Fe1 pairs at 3.92 Å, all of the Fe2–Fe2 pairs at 3.92 Å, all of the bridged Fe1–Fe1 pairs at 3.92 Å, all of the Fe1–Fe2 pairs at 3.94 Å and all at 4.00 Å)", "energy_meV_per_magnetic_atom": -289}, {"order": "spins opposed in none of the Fe2–Fe2 pairs at 3.87 Å, none of the other Fe1–Fe1 pairs at 3.92 Å, all of the Fe2–Fe2 pairs at 3.92 Å, all of the bridged Fe1–Fe1 pairs at 3.92 Å, all of the Fe1–Fe2 pairs at 3.94 Å and all at 4.00 Å", "energy_meV_per_magnetic_atom": -257}, {"order": "spins opposed in all of the Fe2–Fe2 pairs at 3.87 Å, all of the other Fe1–Fe1 pairs at 3.92 Å, all of the Fe2–Fe2 pairs at 3.92 Å, all of the bridged Fe1–Fe1 pairs at 3.92 Å, all of the Fe1–Fe2 pairs at 3.94 Å and half at 4.00 Å", "energy_meV_per_magnetic_atom": -255}, {"order": "parallel spins", "energy_meV_per_magnetic_atom": 0}]}, "ground_state": {"method": "r²SCAN+U", "program": "our DFT code", "energy_above_hull_meV_per_atom": 2}, "notes_on_the_results": {"notes": ["By their coarse meshes of k-points, the list's energies can be several meV off.", "The crystal's relaxation began in space group Pmna with 38 atoms in the primitive cell, and ended within 0.03 Å of the higher symmetry of space group Cmmm.", "Spins are opposed in all of the Fe2–Fe2 pairs at 3.86 Å and in all of the Fe1–Fe1 pairs at 3.90 Å. The pairs that O bridges at over 140° are Fe–O–Fe at 3.86 to 3.99 Å (151 to 180°), all opposed.", "This is the lowest state found from 57 collinear starts. The list's distances and energies, per Fe, are from rougher runs with fewer k-points, on the structure relaxed from parallel spins. With the two compared states relaxed and with the full k-points, this state lies 294 meV per Fe below parallel spins. The list leaves out further states, from −254 up."]}}